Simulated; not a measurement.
{"formula": "BaSrYSbO6", "space_group": "F-43m", "property": "Pockels effect", "method": {"name": "r²SCAN perturbation theory for χ⁽²⁾, the Raman tensors, the Born charges and the vibrations at Γ, in a clamped cell at 0 K and at low optical frequency", "program": "The DFT code, with our own scripts for combining those by Veithen, Gonze and Ghosez's formula", "known_error": "In our tests of χ⁽²⁾, from which the electrons' part follows, on 17 crystals with gaps over 1.5 eV in r²SCAN, a main entry was typically 15% from the one measured with infrared light and at worst 3 times it, in NaNO₂, and small entries were far rougher."}, "notes": ["The electrons' response keeps r²SCAN's own gap, which is about 4.7 eV on its k-mesh, though a mesh can miss the band edges. The electrons' part of r doesn't rest on the vibrations, and is given for its own best directions.", "The values leave out spin–orbit coupling.", "The remaining notes are on the crystal's structure and ground state.", "The gap in r²SCAN is typically 20 to 30% too narrow, by our tests."], "caution": "Some of these results are doubtful; see the notes after them.", "values": {"largest_r_pm_per_V": null, "largest_n3r_pm_per_V": null, "largest_n3r_over_the_permittivity_along_the_field_pm_per_V": null, "largest_electrons_part_pm_per_V": 0.07, "refractive_index": 1.953}, "structure": {"cell": {"a": 8.373}, "sites": [["Ba", "4a", 0, 0, 0], ["Sr", "4b", 0.5, 0.5, 0.5], ["Y", "4c", 0.25, 0.25, 0.25], ["Sb", "4d", 0.75, 0.75, 0.75], ["O", "24g", 0.5135, 0.25, 0.25]], "relaxed_in": "r²SCAN", "starting_structure": "a calculated one from the Materials Project"}, "ground_state": {"method": "r²SCAN", "program": "dft", "energy_above_hull_meV_per_atom": 27, "magnetic_order": "none"}, "notes_on_the_results": {"notes": ["No r is given. A vibration at Γ is imaginary, at 126i cm⁻¹, so in r²SCAN the crystal would distort, unless zero-point motion or heat holds it. The ions' response is given only at a minimum. That vibration's kinetic energy is 100% O. Moving the atoms along the vibration at 126i cm⁻¹ would lower the space group to I-4, R3 or Cm, or further, depending on how its components are combined.", "The remaining notes are on the crystal's structure and ground state.", "Another structure of this formula, one from the Materials Project in space group P222, lies 12 meV per atom below the crystal."]}, "run_times": {"this_property": ["r²SCAN DFPT Raman tensors and χ⁽²⁾ with their ground state (10 atoms, 3×3×3 k-mesh, 4×4×4 k-mesh for the density and further k-points of its own for the field's response): 18 s on 16 vCPUs (Intel Xeon).", "r²SCAN DFPT Γ-point phonons, permittivity and Born charges with their ground state (10 atoms, 4×4×4 k-mesh, further k-points of its own for the field's response): 71 s on 4 vCPUs (Intel Xeon).", "Together these used 9.5 vCPU-minutes."]}}